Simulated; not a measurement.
{"formula": "CaZnP", "space_group": "C2/m", "property": "spin–orbit splittings at the band edges", "method": {"name": "r²SCAN with spin–orbit coupling", "program": "dft", "known_error": "In our tests on 11 semiconductors with no atom heavier than tellurium, r²SCAN's split-off energies were typically 5% under the measured ones (in Carrier and Wei, arXiv:cond-mat/0403409), while its gaps are usually too narrow, and its spin splittings have had only one test against measurement (Sakano et al., arXiv:1205.3005)."}, "notes": ["The bands, and so the gap, were made self-consistent with spin–orbit coupling, with no atom moved.", "The crystal has an inversion, which with time reversal keeps every level twofold, so no band's spins are split.", "Coordinates of k are in the reciprocal axes of the conventional cell."], "values": {"r²SCAN_gap_without_the_coupling_eV": 0.96, "r²SCAN_gap_with_the_coupling_eV": 0.96, "valence_top_at": "zone-boundary point k = (1, 0, 0)", "conduction_bottom_at": "zone-boundary point k = (0, 0, 0.5)", "valence_spin_splitting_meV": 0, "valence_spin_splitting_coefficient_α_eV_Å": 0, "conduction_spin_splitting_meV": 0, "conduction_spin_splitting_coefficient_α_eV_Å": 0}, "structure": {"cell": {"a": 9.803, "b": 4.07, "c": 6.455, "beta": 100.68}, "sites": [["Ca", "4i", 0.1206, 0, 0.293], ["Zn", "4i", 0.3845, 0, 0.0663], ["P", "4i", 0.1757, 0, 0.7516]], "relaxed_in": "r²SCAN", "starting_structure": "a calculated one from the Open Quantum Materials Database"}, "ground_state": {"method": "r²SCAN", "program": "dft", "energy_above_hull_meV_per_atom": 75, "magnetic_order": "none"}, "notes_on_the_results": {"notes": ["Without the coupling, neither edge is a threefold level that lies clear of the other bands, so no split-off energy is given.", "The remaining notes are on the crystal's structure and ground state.", "At its size, the gap in r²SCAN is typically 20 to 40% too narrow, by our tests, and can be under half the real one."]}, "run_times": {"this_property": ["r²SCAN+SOC single point with band energies (6 atoms, 72 k-points, with a search for the band edges over many further k-points): 7 s on 16 vCPUs (AMD EPYC)."]}}